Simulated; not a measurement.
{"material": "amorphous SiO₂/largely crystalline HfO₂ with an oxide layer of 75% W and 25% Sr", "family": "dipole layers between amorphous silica and largely crystalline hafnia", "design": {"dopant": "W", "codopant": "Sr", "share": 25}, "added_cations_1e14_per_cm2": {"Sr": 1.81, "W": 5.44}, "method": "Learned potentials made this structure. NEP89 quenched the two films, and PET-MAD relaxed them, and then, with every mass set to 25 u, melted the middle of the stack at 5000 K, held it at 3200 K for 4.5 ps, cooled it to 1400 K in 9 ps and then to 100 K, and relaxed it. r²SCAN at 500 eV (PAW, Γ point, dipole correction) then relaxed it for up to 12 steps, towards 0.12 eV/Å. Atoms tagged 0 stayed where the potentials put them, and those tagged 2 moved as one body. The undoped stacks' and crystalline oxides' values were calculated beforehand in the DFT code, with the same PAW files. A threshold shift is the vacuum step of a blank, which is the same stack with a layer of HfO₂, less this stack's.", "check_against_measurements": "This method missed its check: for six elements, differences between mean shifts were 0.32 V off, where 0.25 was allowed and predicting no change gives 0.44. That supports a large change's direction, and not its size. The other quantities are unchecked. Measured with Sr alone, in other stacks: the most negative of five caps of unknown dose (Kirsch et al., Applied Physics Letters, 2008), whose shifts were 0.25 to 0.6 V in size (Sivasubramani et al., VLSI Symposium 2007). No measured shift was compared for W.", "limits": "There is no silicon channel, gate metal or fixed charge, and the layer was put at the interface by hand. The potentials have no explicit long-range electrostatics. PET-MAD's energies favour large dipoles more than r²SCAN's do, so it probably exaggerates differences between layers. The slab's free faces can set its gap. The melt's height is fixed by an assumed volume for each oxide, which the added thickness mostly repeats.", "note": "This is one small glass. Its step scatters from glass to glass by 0.6 to 1.2 V, depending on the layer, so only the mean of many is a prediction. A state's shares are as the DFT code divides it among the atoms, and another division would give other shares.", "zero_of_the_shifts": "The blank only adds HfO₂ to HfO₂, which should shift nothing, yet its vacuum step lies 0.26 ± 0.05 V from that of the stack with no layer, for an unknown cause. So the zero of these shifts is unsure by about that much, and those from the blank were mostly more negative than the measured ones.", "threshold_shift_of_all_cells_V": {"mean": -0.501, "standard_error": 0.077, "cells": 128, "mean_from_the_stack_with_no_layer": -0.236}, "r2SCAN": {"vacuum_step_hafnia_less_silica_eV": 1.459, "slab_gap_eV": 1.493, "highest_filled_state_shares": {"Si": 0.0, "O": 0.96, "Hf": 0.04, "Sr": 0.0, "W": 0.0}, "lowest_empty_state_shares": {"Si": 0.01, "O": 0.38, "Hf": 0.03, "Sr": 0.0, "W": 0.58}, "threshold_shift_V": -2.985, "largest_force_left_eV_per_angstrom": 0.074, "dopants": {"Sr": {"effective_coordination_number": 4.65, "oxygen_bond_angstrom": 2.483, "share_of_its_oxygens_on_Si": 0.44, "share_of_its_oxygens_on_Hf": 0.33}, "W": {"effective_coordination_number": 4.61, "oxygen_bond_angstrom": 1.841, "share_of_its_oxygens_on_Si": 0.17, "share_of_its_oxygens_on_Hf": 0.72}}, "Si_O_Si_bridges": 43, "oxygens_on_one_Si": 10, "O_O_bonds": 0}, "structure_from_the_learned_potentials": {"cell_angstrom": [10.5, 10.5, 31.0], "elements": "Si Si O O Si O Si O Si Si O O O O O O Si O O Si O O Si O O O O O Si O O O O Si O O Si Si O O Si O Si Si O O Si Si O O O O O O Si O O O O O O O Si O O Si O Si Si O O Si O O O Hf Hf O Hf Hf O Hf Hf O O O O O O Hf O O O O O O O O O Hf Hf O O O Hf Hf O O O Hf O O O O Hf O Hf O O Hf Hf O Hf Hf Hf Hf O O O O O Hf O Hf O O O O O Hf O O O Hf O O Sr O O O O W W O W O Sr O O O W O O O O W O O O O W O", "tags": "1010111100011110001000011011000000011001111000111010100111000110000100011122122211121221221112212221211211121222212111221211212111222211212111221111111111111111111111111111", "positions_angstrom": [[9.507, 2.308, 15.148], [3.743, 7.962, 6.494], [8.127, 8.1, 12.547], [6.683, 7.696, 8.389], [9.238, 5.054, 13.788], [1.207, 7.753, 9.834], [6.388, 0.56, 12.253], [2.724, 5.642, 9.638], [7.82, 4.75, 7.547], [2.595, 2.684, 7.823], [5.491, 1.182, 6.66], [3.386, 4.968, 14.352], [5.983, 7.224, 13.609], [10.357, 1.891, 13.822], [5.892, 10.197, 10.928], [7.615, 5.301, 9.065], [2.109, 6.927, 8.803], [10.08, 1.79, 8.659], [6.444, 6.681, 10.916], [6.416, 6.373, 9.273], [4.412, 10.348, 8.622], [3.906, 3.559, 8.142], [4.159, 0.345, 7.086], [6.049, 2.176, 12.052], [7.99, 0.29, 12.264], [9.396, 4.462, 7.383], [3.534, 2.934, 12.756], [4.067, 1.487, 10.613], [6.806, 7.455, 6.777], [1.114, 6.364, 7.671], [6.284, 1.548, 9.156], [2.072, 2.208, 9.259], [2.573, 7.153, 5.641], [4.028, 4.717, 9.263], [5.128, 5.672, 8.61], [0.41, 1.419, 11.246], [0.046, 8.861, 9.551], [6.64, 1.864, 7.591], [7.368, 5.939, 6.521], [4.891, 2.91, 15.192], [0.445, 0.859, 12.773], [8.949, 3.793, 14.816], [8.881, 9.443, 12.151], [9.496, 8.738, 6.849], [3.752, 9.564, 6.194], [1.523, 3.654, 7.15], [4.582, 2.69, 11.552], [0.769, 1.288, 9.656], [4.498, 4.097, 10.7], [0.493, 5.216, 5.454], [7.875, 5.515, 12.977], [6.892, 3.44, 7.314], [8.247, 1.423, 15.557], [9.544, 8.254, 8.41], [1.056, 6.641, 6.079], [0.006, 4.895, 12.9], [9.505, 9.204, 10.702], [0.942, 10.206, 9.302], [3.296, 7.754, 8.058], [2.926, 1.389, 6.932], [8.011, 1.134, 7.194], [10.188, 9.885, 13.057], [3.578, 3.398, 14.33], [10.473, 7.84, 5.896], [5.292, 7.533, 6.161], [9.605, 1.288, 7.165], [10.063, 10.273, 6.784], [5.16, 0.59, 9.817], [0.107, 3.94, 6.446], [7.954, 8.522, 6.307], [10.096, 2.412, 6.057], [7.07, 6.845, 12.46], [3.728, 3.73, 20.376], [5.834, 8.037, 19.848], [1.988, 4.017, 23.729], [8.708, 0.516, 25.111], [5.014, 2.565, 19.229], [4.706, 7.522, 23.536], [3.461, 0.518, 25.121], [6.122, 2.268, 24.011], [2.546, 2.455, 15.195], [6.65, 6.07, 19.711], [2.587, 8.274, 16.88], [9.959, 4.02, 23.525], [8.676, 10.01, 20.676], [9.958, 0.519, 23.529], [4.757, 2.271, 25.487], [5.978, 9.222, 21.967], [4.707, 0.522, 23.533], [0.875, 5.768, 24.011], [3.878, 0.048, 15.751], [2.324, 6.421, 17.448], [6.271, 2.568, 21.698], [9.956, 7.519, 23.526], [1.987, 7.52, 23.731], [0.85, 9.382, 21.792], [10.005, 2.271, 25.485], [7.565, 9.269, 25.535], [7.565, 5.764, 25.54], [5.353, 8.877, 14.614], [6.122, 9.268, 24.013], [7.361, 6.097, 17.086], [3.954, 3.581, 17.719], [2.315, 2.268, 25.546], [3.158, 5.217, 18.788], [4.706, 7.672, 21.473], [8.502, 7.006, 19.538], [2.316, 9.269, 25.546], [0.244, 1.77, 19.347], [3.46, 7.518, 25.123], [7.237, 0.518, 23.719], [4.707, 4.026, 23.535], [1.987, 0.518, 23.733], [4.3, 7.887, 16.02], [0.874, 2.268, 24.014], [4.954, 0.705, 19.89], [2.054, 3.89, 21.482], [0.81, 5.477, 21.844], [10.006, 9.264, 25.485], [8.711, 7.514, 25.112], [6.498, 10.027, 20.241], [7.564, 2.266, 25.534], [10.388, 0.605, 21.213], [9.274, 8.888, 19.086], [0.874, 9.267, 24.014], [7.324, 0.361, 16.97], [7.237, 4.018, 23.721], [0.054, 2.143, 16.448], [8.998, 2.116, 21.495], [2.847, 8.961, 18.787], [7.234, 7.516, 23.727], [3.46, 4.018, 25.122], [10.006, 5.765, 25.482], [8.71, 4.015, 25.11], [9.425, 6.206, 15.03], [1.176, 2.196, 21.834], [4.757, 5.769, 25.497], [6.813, 9.447, 15.79], [2.314, 5.769, 25.542], [10.211, 5.65, 20.135], [3.28, 9.184, 21.423], [1.931, 0.27, 13.101], [4.759, 9.271, 25.492], [6.12, 5.766, 24.018], [9.346, 0.152, 17.684], [1.334, 4.499, 19.642], [5.139, 5.507, 16.06], [5.91, 6.004, 21.565], [3.6, 8.589, 13.337], [2.943, 6.886, 20.446], [1.227, 7.72, 12.37], [0.55, 0.921, 17.77], [9.088, 6.342, 16.818], [7.366, 9.473, 18.473], [3.818, 1.685, 16.413], [1.504, 8.259, 15.082], [2.12, 5.435, 12.312], [1.266, 9.947, 16.968], [0.433, 7.505, 19.837], [6.473, 3.968, 19.366], [1.884, 8.891, 13.463], [0.62, 9.948, 19.48], [5.516, 1.487, 17.328], [2.516, 1.486, 17.686], [9.935, 5.248, 17.922], [7.656, 2.928, 20.675], [4.964, 5.948, 18.589], [9.621, 7.986, 17.177], [8.476, 4.65, 20.616], [7.339, 1.63, 19.404], [1.98, 8.61, 20.337], [5.622, 0.015, 13.514]]}, "structure_after_r2SCAN": {"cell_angstrom": [10.5, 10.5, 31.0], "elements": "Si Si O O Si O Si O Si Si O O O O O O Si O O Si O O Si O O O O O Si O O O O Si O O Si Si O O Si O Si Si O O Si Si O O O O O O Si O O O O O O O Si O O Si O Si Si O O Si O O O Hf Hf O Hf Hf O Hf Hf O O O O O O Hf O O O O O O O O O Hf Hf O O O Hf Hf O O O Hf O O O O Hf O Hf O O Hf Hf O Hf Hf Hf Hf O O O O O Hf O Hf O O O O O Hf O O O Hf O O Sr O O O O W W O W O Sr O O O W O O O O W O O O O W O", "tags": "1010111100011110001000011011000000011001111000111010100111000110000100011122122211121221221112212221211211121222212111221211212111222211212111221111111111111111111111111111", "positions_angstrom": [[9.4, 2.353, 15.146], [3.743, 7.962, 6.494], [8.144, 8.087, 12.483], [6.683, 7.696, 8.389], [9.12, 5.096, 13.768], [1.203, 7.762, 9.812], [6.362, 0.599, 12.248], [2.717, 5.637, 9.621], [7.82, 4.75, 7.547], [2.595, 2.684, 7.823], [5.491, 1.182, 6.66], [3.288, 5.05, 14.238], [5.929, 7.392, 13.568], [10.202, 1.943, 13.776], [5.878, 10.208, 10.927], [7.615, 5.301, 9.065], [2.109, 6.927, 8.803], [10.08, 1.79, 8.659], [6.403, 6.706, 10.899], [6.416, 6.373, 9.273], [4.412, 10.348, 8.622], [3.906, 3.559, 8.142], [4.159, 0.345, 7.086], [6.053, 2.211, 12.002], [7.956, 0.296, 12.257], [9.396, 4.462, 7.383], [3.502, 2.965, 12.71], [4.056, 1.505, 10.597], [6.806, 7.455, 6.777], [1.114, 6.364, 7.671], [6.284, 1.548, 9.156], [2.072, 2.208, 9.259], [2.573, 7.153, 5.641], [4.028, 4.717, 9.263], [5.128, 5.672, 8.61], [0.388, 1.449, 11.237], [0.043, 8.878, 9.558], [6.64, 1.864, 7.591], [7.368, 5.939, 6.521], [4.818, 3.033, 15.138], [0.378, 0.919, 12.787], [8.868, 3.851, 14.814], [8.854, 9.461, 12.133], [9.496, 8.738, 6.849], [3.752, 9.564, 6.194], [1.523, 3.654, 7.15], [4.572, 2.709, 11.542], [0.767, 1.295, 9.666], [4.528, 4.103, 10.672], [0.493, 5.216, 5.454], [7.726, 5.547, 13.001], [6.892, 3.44, 7.314], [8.126, 1.491, 15.547], [9.544, 8.254, 8.41], [1.056, 6.641, 6.079], [-0.154, 4.936, 12.816], [9.488, 9.272, 10.671], [0.954, 10.214, 9.299], [3.296, 7.754, 8.058], [2.926, 1.389, 6.932], [8.011, 1.134, 7.194], [10.152, 9.921, 13.037], [3.513, 3.483, 14.272], [10.473, 7.84, 5.896], [5.292, 7.533, 6.161], [9.605, 1.288, 7.165], [10.063, 10.273, 6.784], [5.151, 0.6, 9.823], [0.107, 3.94, 6.446], [7.954, 8.522, 6.307], [10.096, 2.412, 6.057], [7.0, 6.908, 12.461], [3.634, 3.739, 20.292], [5.736, 8.014, 19.714], [1.95, 3.962, 23.62], [8.669, 0.461, 25.002], [4.942, 2.586, 19.204], [4.668, 7.467, 23.426], [3.422, 0.463, 25.011], [6.083, 2.213, 23.901], [2.465, 2.562, 15.135], [6.56, 6.078, 19.524], [2.451, 8.254, 16.842], [9.92, 3.965, 23.416], [8.61, 9.979, 20.577], [9.919, 0.464, 23.42], [4.718, 2.216, 25.378], [5.935, 9.141, 21.857], [4.668, 0.467, 23.424], [0.836, 5.713, 23.902], [3.825, 0.16, 15.652], [2.176, 6.397, 17.36], [6.206, 2.577, 21.428], [9.917, 7.464, 23.417], [1.949, 7.465, 23.622], [0.789, 9.337, 21.676], [9.967, 2.216, 25.376], [7.527, 9.214, 25.426], [7.526, 5.709, 25.431], [5.237, 9.014, 14.643], [6.083, 9.213, 23.904], [7.275, 6.151, 17.01], [3.836, 3.58, 17.647], [2.276, 2.214, 25.437], [3.044, 5.2, 18.691], [4.651, 7.614, 21.382], [8.446, 6.987, 19.386], [2.277, 9.214, 25.436], [0.093, 1.765, 19.268], [3.421, 7.463, 25.013], [7.198, 0.463, 23.61], [4.668, 3.971, 23.426], [1.948, 0.463, 23.623], [4.161, 7.931, 15.958], [0.836, 2.213, 23.905], [4.982, 0.69, 19.768], [1.962, 3.862, 21.396], [0.745, 5.462, 21.735], [9.968, 9.21, 25.376], [8.672, 7.46, 25.003], [6.453, 9.946, 20.153], [7.525, 2.211, 25.425], [10.306, 0.577, 21.158], [9.237, 8.869, 18.993], [0.835, 9.212, 23.905], [7.243, 0.463, 17.022], [7.199, 3.963, 23.611], [-0.024, 2.169, 16.393], [8.88, 2.059, 21.416], [2.807, 8.957, 18.701], [7.195, 7.461, 23.618], [3.421, 3.963, 25.012], [9.967, 5.711, 25.373], [8.671, 3.961, 25.001], [9.359, 6.267, 14.954], [1.107, 2.153, 21.716], [4.718, 5.714, 25.388], [6.673, 9.569, 15.802], [2.275, 5.714, 25.432], [10.161, 5.651, 20.038], [3.249, 9.168, 21.316], [1.859, 0.364, 13.154], [4.72, 9.216, 25.382], [6.081, 5.711, 23.909], [9.278, 0.144, 17.564], [1.243, 4.469, 19.542], [5.063, 5.573, 15.998], [5.848, 5.96, 21.378], [3.518, 8.676, 13.267], [2.863, 6.86, 20.365], [1.143, 7.823, 12.291], [0.46, 0.906, 17.713], [9.015, 6.37, 16.755], [7.328, 9.438, 18.381], [3.718, 1.781, 16.372], [1.424, 8.248, 14.996], [1.961, 5.516, 12.296], [1.178, 9.944, 16.872], [0.374, 7.504, 19.714], [6.411, 3.967, 19.172], [1.806, 8.961, 13.426], [0.575, 9.963, 19.384], [5.403, 1.572, 17.258], [2.411, 1.503, 17.615], [9.868, 5.242, 17.804], [7.652, 2.897, 20.461], [4.84, 5.95, 18.45], [9.603, 8.004, 17.082], [8.455, 4.599, 20.451], [7.398, 1.636, 19.137], [1.935, 8.597, 20.256], [5.542, 0.111, 13.483]]}, "run_times": ["melt and quench of 2 cells with the learned potential PET-MAD, 64 runs (172 atoms): 2,326 to 5,954 s each on 4 vCPUs (AMD EPYC, Intel Xeon).", "r²SCAN relaxation, 128 runs (172 atoms): 147 to 1,812 s each on 16 vCPUs (AMD EPYC, Intel Xeon).", "HSE06 single point, 4 runs (172 atoms): 486 to 867 s each on 16 vCPUs (AMD EPYC, Intel Xeon)."]}